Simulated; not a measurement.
{"fragment": "CCHCCHCO", "formula": "C5H2O", "face": "Ru(0001)", "about": "Part of a network of reactions for the thermal atomic layer deposition of Ru on itself. The slab was cut from the crystal at rev-vdW-DF2's lattice (a = 2.711, c = 4.276 Å), and is 6.4 Å thick, with its lowest 50% of atoms held. In rev-vdW-DF2's tests of this slab with Cl, CO and an adatom, a finer k-mesh than the energies' moved an energy of adsorption by up to 0.01 eV (0.5%), a wider cell (where the site was the same) by 0.01 eV (0.6%), and more held layers by 0.07 eV (3.3%), where the percentages are of those energies' mean size.", "method": "Plane-wave PAW DFT. rev-vdW-DF2 made the structures and vibrations, from starts that learned potentials proposed, and r²SCAN+rVV10, optB88-vdW and RPBE are single points on those structures. optB88-vdW is close kin to rev-vdW-DF2, so their agreement shows little, and RPBE has no dispersion, so it binds large fragments too weakly. A star marks what is adsorbed. Each fragment is alone in its cell on a clean face, where a film that grows is crowded and rough. Energies are electronic, with no zero-point energy unless they say so. The slab is Ru64, with its lowest 32 atoms held, in a cell of 1.02 nm² by 22.5 Å, with a dipole correction. Its k-mesh is 2×2 shifted for structures and 3×3 shifted for energies, which are extrapolated from a Gaussian smearing of 0.2 eV. Each energy had a search for lower electronic states. rev-vdW-DF2's also tested for a magnet, and the other methods have spin only where it found one. Free molecules and solids were relaxed in rev-vdW-DF2 too, in cells and meshes of their own, and each method has one cutoff for them and the slab. Atoms count as bonded within 1.22 times the sum of their covalent radii plus 0.1 Å, and hollows of different stacking aren't told apart. Wavenumbers are with the slab held still, so by the reduced mass the stretch of a bond to one of its atoms is too low, by up to about half where that atom is much the lighter.", "search": "The learned potential PET-MAD relaxed 64 starts, which were made by docking it at random sites. It then tried 32 changes to the lowest. Another learned potential relaxed 96 more starts. DFT relaxed 3 of the proposed structures.", "known_errors": ["Against 9 binding energies of H, O and small molecules on Ru, Rh and Ir, derived from measurements, the mean absolute error was 0.33 eV (29% of the mean size) in rev-vdW-DF2, 0.49 (43%) in r²SCAN+rVV10, 0.33 (29%) in optB88-vdW and 0.29 (25%) in RPBE. In rev-vdW-DF2, all of them were too strong. RPBE's error is mostly that of NH₃ and two alkanes, which it binds too weakly or not at all. In rev-vdW-DF2, 7 differences between them of over 0.2 eV (0.61 on average) were 25% off, and 100% had the right sign. So rev-vdW-DF2 missed our pass mark (0.2 eV and 25%, with differences under 50% off and 85% right in sign). Trends between faces are barely tested. No measured case had a halogen, a precursor or a large ligand, or was on Mo or a compound.", "A random 75 early fragments were searched again, about three times as hard and from another seed. In rev-vdW-DF2 that found a state over 0.1 eV lower (3% of a mean formation energy) in 6 of them, by at most 0.8 eV. The larger ones among them had had about 50 to 65 starts on PET-MAD, where later ones have 112."], "first_starts_that_became_something_else_on_PET-MAD": {"cyclo[C(CHC)CHCO]*": 1, "CHCCCHCO*": 1}, "formation_energy_eV": {"reaction": "5 CH4(g) + H2O(g) → CCHCCHCO* + 10 H2(g)", "rev-vdW-DF2": 4.8, "r²SCAN+rVV10": 5.39, "optB88-vdW": 4.95, "RPBE": 6.91, "range": "2.11 eV, 38% of their mean size (0.59 eV without RPBE)", "signs": "agree"}, "in_rev-vdW-DF2": {"bonded": "C to 3 Ru (×2); C to 1 Ru (×2); C to 2 Ru; O to 1 Ru", "bonds_to_the_slab_Å": {"C1–Ru(s)": [2.0, 2.05, 2.06], "C2–Ru(s)": [2.19], "C4–Ru(s)": [2.07, 2.35, 2.52], "C5–Ru(s)": [2.25], "C7–Ru(s)": [2.08, 2.22], "O8–Ru(s)": [2.11]}, "own_bonds_Å": {"C1–C2": 1.45, "C2–H3": 1.1, "C2–C4": 1.46, "C4–C5": 1.45, "C5–H6": 1.1, "C5–C7": 1.45, "C7–O8": 1.31}, "bader_charge_e": -1.39, "bader_charges_e": {"C1": -0.5, "C2": -0.09, "H3": 0.06, "C4": -0.24, "C5": -0.1, "H6": 0.06, "C7": 0.43, "O8": -1.01}, "work_function_eV": {"clean": 5.3, "with_it": 5.12}, "d_band_centre_of_the_bonded_atoms_when_clean_eV": -1.46, "largest_move_of_a_slab_atom_Å": 0.13, "wavenumbers_cm-1": "178 195 257 325 336 402 444 456 467 478 505 556 643 803 830 1047 1062 1097 1118 1216 1260 1311 2994 3001", "poses_and_their_eV_above_it_on_the_structures_mesh": [["C to 3 Ru (×2); C to 1 Ru (×2); C to 2 Ru; O to 1 Ru", 0.0], ["C to 3 Ru (×3); C to 1 Ru (×2); O to 1 Ru", 0.33]], "structure_Å": "C1 0.00 0.00 1.28; C2 0.31 1.17 2.08; H3 -0.34 1.49 2.90; C4 1.43 2.01 1.66; C5 1.60 3.37 2.15; H6 0.95 3.76 2.95; C7 2.64 4.24 1.65; O8 2.75 5.48 2.05; Ru(s) -1.50 -0.80 0.13; Ru(s) 1.32 -0.87 0.06; Ru(s) -0.15 1.60 -0.02; Ru(s) 1.19 3.89 0.00; Ru(s) 2.60 1.50 0.04; Ru(s) 3.94 3.82 0.07; Ru(s) 2.60 6.26 0.09"}, "run_times": ["a search for a fragment's poses with the learned potential PET-MAD (72 atoms): 237 s on 16 vCPUs (AMD EPYC).", "relaxations with a learned potential, and not DFT (72 atoms): 19 s on one shared H100.", "rev-vdW-DF2 relaxation of a slab, 4 runs (64 to 72 atoms): 29 to 94 s each on 16 vCPUs (AMD EPYC).", "rev-vdW-DF2 single point on a slab, with a search for lower electronic states, 3 runs (64 to 72 atoms): 16 to 310 s each on 16 vCPUs (AMD EPYC).", "r²SCAN+rVV10 single point on a slab, with a search for lower electronic states, 2 runs (64 to 72 atoms): 111 to 130 s each on 16 vCPUs (AMD EPYC).", "optB88-vdW single point on a slab, with a search for lower electronic states, 2 runs (64 to 72 atoms): 32 to 41 s each on 16 vCPUs (AMD EPYC).", "RPBE single point on a slab, with a search for lower electronic states, 2 runs (64 to 72 atoms): 24 to 34 s each on 16 vCPUs (AMD EPYC).", "rev-vdW-DF2 force constants of an adsorbate by finite differences in the DFT code, 2 runs (72 atoms): 254 to 263 s each on 16 vCPUs (AMD EPYC)."]}